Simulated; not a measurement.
{"formula": "NiRh18Zn10B8", "space_group": "P4/mbm", "property": "Bader charges", "method": {"name": "r²SCAN, with Bader's analysis of the density", "program": "our DFT code", "known_error": "In our tests on over 100 crystals, our DFT code's and VASP's mean charges of an element differed by 0.01 e in the median, and by about 0.3 e at most, in perchlorates, where our DFT code's match a calculation with all the electrons."}, "notes": ["Sites are numbered by element in the order of the structure's list, and are given only where an element's atoms differ by 0.05 e or more.", "A Bader charge is not an oxidation state: in a salt it's usually smaller, and in an alloy it also counts how the atoms share the space.", "Our own script averages the atoms' charges, and gives any maximum of the density on a bond between two like atoms of a non-metal or metalloid to those atoms.", "Electrons between the atoms, as in an electride, count as an atom's unless the density has a maximum there.", "The remaining notes are on the crystal's structure and ground state.", "r²SCAN can give a metal moments that are too large, or that the real one lacks, and can choose the wrong order."], "caution": "The crystal's structure or ground state is in some doubt; see the notes after the results.", "structure": {"cell": {"a": 17.681, "c": 2.852}, "sites": [["Ni", "2a", 0, 0, 0], ["Rh", "4h", 0.0808, 0.5808, 0.5], ["Rh", "8j", 0.0476, 0.3256, 0.5], ["Rh", "8j", 0.0652, 0.8999, 0.5], ["Rh", "8j", 0.09, 0.7429, 0.5], ["Rh", "8j", 0.1587, 0.2112, 0.5], ["Zn", "4g", 0.2125, 0.7125, 0], ["Zn", "4g", 0.3314, 0.8314, 0], ["Zn", "4g", 0.4495, 0.9495, 0], ["Zn", "8i", 0.0316, 0.1863, 0], ["B", "8i", 0.0391, 0.6655, 0], ["B", "8i", 0.1234, 0.8334, 0]], "relaxed_in": "r²SCAN", "starting_structure": "a calculated one from the Materials Project"}, "values": {"mean_charges_e": {"Ni": 0.17, "Rh": -0.37, "Zn": 0.55, "B": 0.11}, "charges_of_unlike_sites_e": {"Rh1": -0.24, "Rh2": -0.44, "Rh3": -0.36, "Rh4": -0.27, "Rh5": -0.45, "Zn1": 0.61, "Zn2": 0.33, "Zn3": 0.53, "Zn4": 0.64}, "mean_basin_volumes_Å3": {"Ni": 10.9, "Rh": 15.2, "Zn": 10.9, "B": 6.6}}, "ground_state": {"method": "r²SCAN", "program": "our DFT code", "energy_above_hull_meV_per_atom": 26, "magnetic_order": "ferromagnetic", "kind_of_order_is_decided_in_this_method": false}, "notes_on_the_results": {"notes": ["The remaining notes are on the crystal's structure and ground state.", "The magnetic order is undecided, since the lowest states are too close to rank with confidence."]}, "run_times": {"this_property": ["Our DFT code, r²SCAN single point with Bader charges (74 atoms, 96 k-points, spin-polarised): 24 min on 16 vCPUs (Intel Xeon)."]}}